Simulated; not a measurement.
{"formula": "MnTiSnO6", "space_group": "P4_2nm", "property": "altermagnetism and spin splitting", "method": {"name": "r²SCAN+U (U = 1.7 eV on Mn and 1.4 eV on Ti)", "program": "dft", "known_error": "Its classing of a given order agreed with a second analysis for all 137 antiferromagnets in our tests, so it is as sure as the calculated order and structure."}, "notes": ["The values leave out spin–orbit coupling.", "The remaining notes are on the crystal's structure and ground state.", "In our tests on oxides, the gap in r²SCAN with a U missed measured ones by 0.5 eV on average, and was about as often too wide as too narrow.", "r²SCAN+U can choose the wrong magnetic order, or give one to a crystal that really has none."], "structure": {"cell": {"a": 4.589, "c": 9.057}, "sites": [["Mn", "2a", 0, 0, 0], ["Ti", "2a", 0, 0, 0.333], ["Sn", "2a", 0, 0, 0.6662], ["O", "4c", 0.1846, 0.1846, 0.1633], ["O", "4c", 0.1959, 0.1959, 0.8431], ["O", "4c", 0.2052, 0.2052, 0.4931]], "relaxed_in": "r²SCAN+U (U = 1.7 eV on Mn and 1.4 eV on Ti)", "starting_structure": "a calculated one from the Alexandria database"}, "values": {"is_altermagnet": false, "largest_spin_moment_within_a_sphere_μB": 2.62, "best_other_order_less_best_altermagnet_meV_per_magnetic_atom": -7.0}, "ground_state": {"method": "r²SCAN+U", "program": "dft", "energy_above_hull_meV_per_atom": 44, "magnetic_order": "antiferromagnetic"}, "notes_on_the_results": {"notes": ["In the calculated order, spins are opposed in all of the Mn–Mn pairs at 4.59 Å and in half at 5.57 Å. The real crystal's pattern can be another.", "It isn't an altermagnet, since a translation takes one spin's atoms to the other's, which makes the two spins' bands the same at every k-point. Of the orders that were searched, the best altermagnet lies 7 meV per Mn higher. That compares the best order of each sort on the structure and k-points of the search's rougher runs, and so leaves out what each gains by relaxing."]}}